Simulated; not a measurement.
{"formula": "UPS", "space_group": "P4/nmm", "property": "surface energy and work function", "of": {"face": "(1 0 0)", "termination": "UPS, with UPS at 1.90 Å beneath it as cut"}, "method": {"name": "r²SCAN on a slab", "program": "dft"}, "notes": ["The cut breaks 12.7 U–S (2.81 Å), 6.3 P–P (2.69 Å) and 6.3 U–P (2.94 Å) bonds per nm², for the two new faces together.", "The slab is bare and stoichiometric. A learned potential (PET-OMat) chose its cut and starting positions, from which r²SCAN relaxed it.", "The values leave out spin–orbit coupling.", "The remaining notes are on the crystal's structure and ground state.", "A real form can lie above another if it is made at high pressure or temperature. DFT can also misrank two forms, as r²SCAN puts rutile above anatase, and hcp Co above bcc.", "A partly filled 5f shell has several states in r²SCAN, and a calculation can end in one that is up to 0.1 eV per atom above the lowest, with another gap and another ranking of the magnetic orders. In our tests, r²SCAN's volumes for metals with moments on uranium ran from 4% too small to 7% too large.", "DFT can miss strong correlation in the 5f bands of uranium, so the real states at the Fermi level may be quite different.", "r²SCAN can give a metal moments that are too large, or that the real one lacks, and can choose the wrong order."], "caution": "Some of these results are doubtful; see the notes after them.", "values": {"surface_energy_J_per_m2": null, "work_function_eV": null}, "structure": {"origin_choice": 2, "cell": {"a": 3.805, "c": 8.289}, "sites": [["U", "2c", 0.25, 0.25, 0.2703], ["P", "2a", 0.75, 0.25, 0], ["S", "2c", 0.25, 0.25, 0.6301]], "relaxed_in": "r²SCAN", "starting_structure": "a measured one from the Crystallography Open Database", "slab": {"atoms": 18, "thickness_A": 11.4, "surface_cell": {"a": 3.81, "b": 8.29, "gamma": 90.0}}}, "ground_state": {"method": "r²SCAN", "program": "dft", "energy_above_hull_meV_per_atom": 21, "magnetic_order": "ferromagnetic", "kind_of_order_is_decided_in_this_method": false}, "notes_on_the_results": {"notes": ["Those differ slightly, which adds to the error of any difference between the runs, and can by itself fail a check.", "More than 3.5 Å below the face, neighbouring atoms move 0.7 Å against each other as the slab relaxes, so it may no longer be a piece of this crystal. So its figures are unreliable, and none is given as a value.", "The remaining notes are on the crystal's structure and ground state.", "The crystal lies 21 meV per atom above another structure of this formula, one from our own calculations in space group I4mm.", "The ground state's moments on uranium are the spins alone, without the orbital moments that spin–orbit coupling brings. The real moments on uranium, and their order, may be quite different, and in many such metals they vanish.", "The magnetic order is undecided, since the lowest states are too close to rank with confidence.", "Spin–orbit coupling takes the ground state's density of states at the Fermi level from 0.46 to 0.60 per eV per atom."], "on_the_method": {"known_error": "None applies, since it gives no value."}}, "run_times": {"this_property": ["The learned potential PET-OMat, first guess at the structure, which DFT may not use (6 atoms): 6 s on 4 vCPUs (AMD EPYC).", "The learned potential PET-OMat, screening and relaxations of candidate slabs, 3 runs (at most 96 atoms): from 36 s (1 face) to 86 s (12 faces) on 16 vCPUs (AMD EPYC), summing to 2.7 min.", "r²SCAN relaxation in a fixed cell, 3 runs (spin-polarised, cell with vacuum): from 2.1 min (12 atoms, 100 k-points, 5 steps) to 10 min (18 atoms, 40 k-points, 7 steps) on 16 vCPUs, summing to 18 min.", "r²SCAN relaxation in a fixed cell (36 atoms, 30 k-points, spin-polarised, cell with vacuum, 8 steps): 2.3 h on 32 vCPUs (Intel Xeon).", "r²SCAN single point, 3 runs (spin-polarised, cell with vacuum): from 21 s (12 atoms, 225 k-points) to 5.0 min (18 atoms, 90 k-points) on 16 vCPUs, summing to 9.4 min.", "r²SCAN single point (36 atoms, 60 k-points, spin-polarised, cell with vacuum): 35 min on 32 vCPUs (Intel Xeon).", "r²SCAN single point, 4 runs (spin-polarised): from 9 s (6 atoms, 1,890 k-points) to 61 s (12 atoms, 1,080 k-points) on 16 vCPUs, summing to 2.1 min.", "r²SCAN relaxation in a fixed cell, with its SCF unconverged (36 atoms, 30 k-points, spin-polarised, cell with vacuum): 26 min on 16 vCPUs (Intel Xeon).", "Together these used 107 vCPU-hours.", "These runs were for 4 cuts of its faces together."]}}